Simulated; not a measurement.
{"material": "amorphous In₅₀Hf₂₄Zn₁₄Sn₁₂ oxide", "family": "amorphous oxide semiconductors", "design": {"base": "In", "second": "Hf", "second_percent": 24, "third": "Sn", "third_percent": 12, "fourth": "Zn", "fourth_percent": 14}, "nominal_atomic_percent": {"Hf": 9.2, "In": 19.16, "O": 61.69, "Sn": 4.6, "Zn": 5.36}, "method": "One cell of this glass, which learned potentials quenched from the melt and DFT then relaxed. One cell's values scatter about the glass's. Springs kept the hot anions from pairing. So fast a quench leaves more disorder than a real glass has, and the composition may really crystallise or unmix. VASP then calculated the cells in r²SCAN+rVV10 at one k-point, without spin. A cell counts as relaxed if no force is over 0.15 eV/Å. A learned potential proposes how the ions follow a strain or a field, and directions in which it slides are pinned. That can leave one cell's modulus a fifth too high. The moduli are Voigt's averages, an upper bound. Neighbours are counted within 1.32 times the cation's usual distance to its three nearest anions, and their means are over the cations. The mean bond length averages each kind of bond's median. The formation energy is from the elements' crystals and molecules, whose runs had their own cutoff and k-meshes, with no correction. The electrons' responses are plain r²SCAN's. ε∞ is from our DFT code, by perturbation theory on a 3×3×3 mesh, with the cells as VASP had relaxed them. The ions' part of κ is VASP's, with Born charges from a finite field at one k-point. The spectrum is VASP's, of independent electrons on a 3×3×3 mesh, with the empty bands raised by HSE06's shift. Tauc's line is fitted where α is 30,000 to 200,000 per cm, and no gap is given where it ends well below the cells' lowest transitions. The index is at 633 nm, from our DFT code's ε∞, with that spectrum's dispersion.", "check_against_measurements": {"summary": "Against measurements on dense films and bulk glasses of oxides and oxynitrides, this method's mean error, and its root-mean-square error in a change, were: density 1% low and 5% (45 cases); Young's modulus 18% low and 21% (29 cases); index 1% high and 3% (34 cases); dielectric constant κ 3% low and 37% (76 cases); Tauc gap 13% low and 23% (31 cases, and 1 with no value). Over amorphous materials of all sorts, they were 1% high and 2% for 50 bond lengths, and 1% high and 13% for 53 coordination numbers. No formation energy or thermal conductivity was compared. Those cases had ε∞ from VASP's finite field at one k-point, so the index and κ with our DFT code's ε∞ haven't been compared with measurements.", "properties": {"density": {"bar": "met", "least_change_taken_as_resolved": "12%"}, "Young's modulus": {"bar": "missed, with an error in a change of 21% (23% among films), against a bar of 11% and 64% for predicting no change", "least_change_taken_as_resolved": "26%"}, "refractive index": {"bar": "missed, with an error in a change of 4.1% among films, against a bar of 3.5% and 19% for predicting no change", "least_change_taken_as_resolved": "7%"}, "dielectric constant κ": {"bar": "missed, with an error in a change of 37% (45% among films), against a bar of 15% and 90% for predicting no change", "least_change_taken_as_resolved": "57%"}, "mean bond length": {"bar": "missed, with an error in a change of 2.7% among films, against a bar of 2% and 22% for predicting no change", "least_change_taken_as_resolved": "4%"}, "mean coordination number": {"bar": "missed, with an error in a change of 13% (15% among films), against a bar of 10% and 69% for predicting no change", "least_change_taken_as_resolved": "17%"}}}, "atoms_in_the_cell": {"Hf": 9, "In": 20, "O": 63, "Sn": 5, "Zn": 5}, "density_g_per_cm3": 7.4, "youngs_modulus_gpa": 90.429, "mean_coordination": 5.564, "mean_bond_length_angstrom": 2.113, "formation_energy_ev_per_atom": -2.257, "static_dielectric_constant": 19.52, "refractive_index": 2.135, "bulk_modulus_gpa": 110.237, "shear_modulus_gpa": 33.166, "electronic_dielectric_constant": 4.367, "hse06_gap_between_levels_at_gamma_ev": 2.768, "failures": [], "structure_from_the_learned_potential": {"cubic_cell_side_angstrom": 10.955, "positions_angstrom": {"Hf": [[7.845, 1.29, 2.067], [9.047, 9.184, 0.554], [4.563, 6.69, 7.704], [8.1, 3.601, 10.616], [1.48, 7.239, 7.598], [9.262, 2.598, 7.812], [0.318, 6.838, 1.66], [5.148, 3.594, 0.674], [6.081, 8.945, 1.599]], "In": [[9.062, 0.034, 4.925], [7.779, 9.112, 7.509], [0.872, 10.833, 2.61], [10.275, 8.055, 4.825], [7.845, 6.322, 3.38], [10.893, 10.343, 7.789], [1.614, 9.384, 10.515], [6.119, 0.712, 6.472], [2.051, 3.468, 1.279], [10.319, 3.311, 2.888], [7.454, 0.487, 9.768], [7.472, 6.083, 6.683], [5.554, 9.022, 4.766], [1.733, 3.947, 8.699], [4.981, 3.424, 8.232], [1.931, 2.191, 5.642], [10.486, 4.773, 5.734], [4.341, 1.112, 3.64], [4.075, 0.625, 0.241], [3.563, 6.609, 10.606]], "O": [[0.856, 0.228, 9.55], [6.305, 10.508, 8.197], [8.441, 1.741, 6.004], [0.565, 3.32, 4.587], [1.334, 8.44, 5.923], [1.786, 7.452, 0.328], [3.383, 10.436, 9.524], [5.863, 4.421, 2.38], [0.6, 1.858, 1.686], [9.367, 0.703, 8.216], [6.36, 4.744, 10.586], [6.326, 7.749, 3.261], [2.223, 0.622, 4.079], [3.068, 7.816, 8.656], [7.207, 10.145, 5.504], [8.819, 3.153, 1.457], [4.462, 10.878, 5.534], [3.535, 8.613, 4.351], [4.407, 8.031, 1.003], [8.761, 5.328, 9.908], [3.838, 2.166, 1.728], [2.586, 10.411, 1.283], [1.604, 2.682, 10.339], [10.579, 9.953, 4.018], [5.136, 10.319, 2.824], [6.369, 5.054, 4.922], [5.862, 7.839, 6.598], [8.5, 9.562, 9.65], [5.838, 10.411, 10.925], [8.166, 7.238, 8.337], [1.462, 8.0, 2.897], [10.535, 6.434, 7.108], [8.837, 4.424, 4.006], [3.509, 4.796, 0.687], [4.538, 2.374, 9.977], [2.984, 2.577, 7.537], [9.352, 1.413, 3.366], [0.204, 3.313, 7.284], [5.919, 5.224, 7.719], [9.053, 0.717, 0.289], [8.452, 7.111, 5.223], [9.577, 9.468, 6.45], [10.939, 9.831, 0.964], [8.546, 4.242, 6.636], [0.951, 5.826, 9.138], [5.918, 2.714, 6.444], [0.412, 6.232, 4.508], [10.091, 7.424, 0.043], [2.956, 6.319, 6.382], [3.731, 2.95, 4.535], [6.602, 1.907, 3.707], [1.56, 0.309, 6.782], [7.44, 7.827, 0.637], [7.465, 2.507, 8.952], [9.918, 2.984, 9.752], [0.375, 8.531, 8.777], [0.517, 4.828, 1.781], [6.673, 2.135, 0.609], [5.394, 7.426, 9.463], [7.836, 10.179, 1.964], [3.258, 5.755, 3.442], [3.599, 5.082, 8.831], [9.555, 7.373, 2.642]], "Sn": [[10.859, 1.517, 10.729], [4.685, 4.569, 3.926], [2.27, 7.048, 4.548], [10.011, 6.657, 9.138], [7.435, 3.256, 5.059]], "Zn": [[2.52, 10.096, 5.435], [2.578, 0.861, 8.434], [5.019, 9.348, 9.391], [7.08, 6.593, 10.116], [3.198, 8.801, 2.299]]}}, "structure_relaxed_by_dft": {"cubic_cell_side_angstrom": 10.938, "positions_angstrom": {"Hf": [[7.824, 1.273, 2.067], [9.043, 9.135, 0.578], [4.569, 6.679, 7.7], [8.091, 3.579, 10.581], [1.485, 7.213, 7.587], [9.246, 2.591, 7.77], [0.333, 6.834, 1.667], [5.146, 3.586, 0.697], [6.069, 8.927, 1.602]], "In": [[9.048, 0.038, 4.923], [7.767, 9.107, 7.512], [0.877, 10.803, 2.612], [10.26, 8.052, 4.825], [7.835, 6.33, 3.334], [10.865, 10.316, 7.776], [1.619, 9.366, 10.497], [6.102, 0.721, 6.473], [2.054, 3.453, 1.286], [10.297, 3.307, 2.875], [7.444, 0.478, 9.759], [7.469, 6.079, 6.667], [5.548, 9.011, 4.782], [1.747, 3.935, 8.684], [5.005, 3.416, 8.233], [1.911, 2.189, 5.645], [10.466, 4.78, 5.703], [4.319, 1.118, 3.647], [4.077, 0.62, 0.25], [3.563, 6.596, 10.598]], "O": [[0.836, 0.224, 9.535], [6.283, 10.492, 8.194], [8.44, 1.762, 5.962], [0.552, 3.312, 4.573], [1.327, 8.431, 5.924], [1.779, 7.43, 0.329], [3.371, 10.427, 9.509], [5.851, 4.414, 2.404], [0.601, 1.85, 1.693], [9.301, 0.674, 8.149], [6.358, 4.729, 10.578], [6.303, 7.74, 3.275], [2.216, 0.625, 4.08], [3.068, 7.809, 8.646], [7.192, 10.145, 5.507], [8.804, 3.139, 1.445], [4.447, 10.873, 5.539], [3.539, 8.608, 4.367], [4.391, 8.021, 1.004], [8.756, 5.297, 9.86], [3.834, 2.169, 1.739], [2.579, 10.41, 1.273], [1.598, 2.679, 10.327], [10.564, 9.947, 4.018], [5.111, 10.307, 2.813], [6.338, 5.064, 4.929], [5.873, 7.832, 6.599], [8.492, 9.532, 9.649], [5.834, 10.382, 10.918], [8.165, 7.23, 8.318], [1.463, 8.029, 2.895], [10.523, 6.425, 7.079], [8.806, 4.425, 3.972], [3.509, 4.783, 0.688], [4.533, 2.367, 9.973], [2.998, 2.578, 7.52], [9.337, 1.404, 3.345], [0.212, 3.297, 7.265], [5.93, 5.216, 7.726], [9.041, 0.703, 0.294], [8.454, 7.071, 5.185], [9.555, 9.427, 6.439], [10.928, 9.79, 0.97], [8.536, 4.233, 6.619], [0.952, 5.809, 9.116], [5.91, 2.722, 6.42], [0.413, 6.231, 4.465], [10.077, 7.388, 0.041], [2.964, 6.307, 6.364], [3.699, 2.963, 4.538], [6.58, 1.895, 3.692], [1.538, 0.323, 6.779], [7.431, 7.781, 0.664], [7.435, 2.501, 8.913], [9.896, 2.944, 9.716], [0.378, 8.505, 8.765], [0.516, 4.822, 1.769], [6.663, 2.122, 0.604], [5.395, 7.42, 9.447], [7.826, 10.146, 1.975], [3.248, 5.77, 3.418], [3.605, 5.085, 8.825], [9.541, 7.418, 2.608]], "Sn": [[10.846, 1.512, 10.726], [4.657, 4.582, 3.942], [2.267, 7.057, 4.538], [10.001, 6.646, 9.114], [7.409, 3.266, 5.029]], "Zn": [[2.512, 10.086, 5.446], [2.569, 0.877, 8.43], [5.003, 9.337, 9.37], [7.075, 6.573, 10.089], [3.217, 8.826, 2.319]]}}, "run_times": ["r²SCAN response to a field in our DFT code, 4 runs (96 to 102 atoms): 33 to 39 s each on one H100."]}